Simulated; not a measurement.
{"formula": "NbNi4Rh", "space_group": "F-43m", "property": "surface energy and work function", "of": {"face": "(1 1 0)", "terminations": ["2 Ni, with NbNi2Rh at 1.17 Å beneath it as cut", "NbNi2Rh, with 2 Ni at 1.17 Å beneath it as cut"]}, "method": {"name": "r²SCAN on a slab", "program": "dft", "known_error": "In our r²SCAN tests on four faces of Fe and Ni, work functions were 0.25 to 1.0 eV too low, and Fe's mean surface energy matched measurement; other magnets' are untested."}, "notes": ["The slab was started in the crystal's magnetic order, and no other was tried at the face.", "The surface stress is rough: in our test on one face of a metal, it went from 0.8 to 1.9 N/m with the mesh and the thickness.", "The moments are sizes, for each element's outermost atoms, however deep those lie. Each is within a sphere whose radius is about 0.4 of its atom's shortest bond, so a change in that bond at the face changes the value by that alone.", "The cut breaks 22.7 Nb–Ni (2.74 Å), 22.7 Ni–Rh (2.74 Å), 19.4 Ni–Ni (2.32 to 2.35 Å) and 6.5 Nb–Rh (2.86 Å) bonds per nm², for the two new faces together.", "The slab's two sides differ, so its energy and stress are their means, and any pair of numbers is in the order of the terminations.", "The slab is bare and stoichiometric. A learned potential (PET-OMat) chose its cut and starting positions, from which r²SCAN relaxed it, with its middle held. A reconstruction may have been missed, and no other thickness was tried."], "caution": "The crystal's structure or ground state is in some doubt; see the notes after the results.", "structure": {"cell": {"a": 6.609}, "sites": [["Nb", "4a", 0, 0, 0], ["Ni", "16e", 0.6241, 0.6241, 0.6241], ["Rh", "4c", 0.25, 0.25, 0.25]], "relaxed_in": "r²SCAN", "starting_structure": "a calculated one from the Open Quantum Materials Database", "slab": {"atoms": 30, "thickness_A": 11.7, "surface_cell": {"a": 4.67, "b": 6.61, "gamma": 90.0}}}, "values": {"mean_surface_energy_J_per_m2": 2.6, "work_function_eV": [4.35, 4.46], "mean_tensile_surface_stress_averaged_over_directions_N_per_m": 2.1, "outer_atoms_move_out_from_slab_middle_A": [{"Ni": -0.05}, {"Nb": -0.32, "Ni": -0.01, "Rh": -0.26}], "moment_within_spheres_of_topmost_atoms_μB": [{"Ni": 0.73, "Rh": 0.41}, {"Ni": 0.73, "Rh": 0.36}], "their_moment_within_spheres_in_the_crystal_μB": [{"Ni": 0.43, "Rh": 0.46}, {"Ni": 0.43, "Rh": 0.46}]}, "ground_state": {"method": "r²SCAN", "program": "dft", "energy_above_hull_meV_per_atom": 0, "magnetic_order": "ferromagnetic"}, "notes_on_the_results": {"notes": ["Another cut of this face gives 2.6 J/m².", "The remaining notes are on the crystal's structure and ground state.", "DFT often gives a metal weak moments that the real one lacks, so this one's may not be real.", "The ground state leaves out spin–orbit coupling, which is strong on Rh, and can change or remove the moments, and with them the order and any gap."]}, "run_times": {"this_property": ["The learned potential PET-OMat, first guess at the structure, which DFT may not use (6 atoms): 9 s on 4 vCPUs (Intel Xeon).", "The learned potential PET-OMat, screening and relaxations of candidate slabs, 3 runs (at most 96 atoms): from 48 s (1 face) to 2.7 min (7 faces) on 16 vCPUs, summing to 4.3 min.", "r²SCAN relaxation in a fixed cell, 6 runs (spin-polarised, cell with vacuum): from 29 s (18 atoms, 64 k-points, 4 steps) to 3.9 min (30 atoms, 48 k-points, 5 steps) on 16 vCPUs (Intel Xeon), summing to 13 min.", "r²SCAN single point, 7 runs (spin-polarised): from 55 s (18 atoms, 144 k-points, cell with vacuum) to 3.9 min (30 atoms, 108 k-points, cell with vacuum) on 16 vCPUs (Intel Xeon), summing to 18 min.", "r²SCAN single point, 3 runs (6 atoms, spin-polarised): from 4.0 min (2,448 k-points) to 8.7 min (3,024 k-points) on 4 vCPUs (Intel Xeon), summing to 17 min.", "Together these used 10 vCPU-hours.", "These runs were for 6 cuts of its faces together."]}}